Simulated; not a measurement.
{"formula": "Fe3InSnS2", "space_group": "R-3m", "property": "plasma frequency and Fermi velocity", "method": {"name": "r²SCAN", "program": "The DFT code and BoltzTraP2 26.3.1", "known_error": "In our tests on 28 metals, its plasma frequencies missed the measured ones by 13% in the median and were mostly too high, most of all in the magnets Fe and FeSn, at 1.7 and 2.6 times the measured."}, "notes": ["BoltzTraP2 interpolated the bands from 489 irreducible k-points. The sums over the Fermi surface are at 300 K, without spin–orbit coupling. The plasma frequency is Drude's, unscreened. All electrons are taken to have one mean free path λ, which isn't calculated. Correlations that make electrons heavier are left out.", "These are the figures of the magnetic order that is given, and can change much with that order.", "The remaining notes are on the crystal's structure and ground state.", "r²SCAN can give a metal moments that are too large, or that the real one lacks, and can choose the wrong order.", "r²SCAN puts the magnetic metals Cr, Fe and Co too low in energy beside many of their compounds, so this crystal's energy above the hull may be too high."], "values": {"plasma_frequency_eV": 3.1, "rms_fermi_velocity_1e5_m_per_s": 4.49, "resistivity_times_mean_free_path_1e-16_ohm_m2": 29.2, "lowest_plasma_frequency_eV": 1.93, "highest_plasma_frequency_eV": 3.55, "resistivity_times_mean_free_path_along_best_axis_1e-16_ohm_m2": 23.0, "resistivity_times_mean_free_path_along_worst_axis_1e-16_ohm_m2": 64.3, "spin_polarisation_of_current_percent": 94}, "structure": {"cell": {"a": 5.436, "c": 13.907}, "sites": [["Fe", "9d", 0.5, 0, 0.5], ["In", "3a", 0, 0, 0], ["Sn", "3b", 0, 0, 0.5], ["S", "6c", 0, 0, 0.282]], "relaxed_in": "r²SCAN", "starting_structure": "a calculated one, made by putting other elements into a structure from the Materials Project or the Crystallography Open Database and relaxing it with the learned potential PET-OMat"}, "ground_state": {"method": "r²SCAN", "program": "dft", "energy_above_hull_meV_per_atom": 126, "magnetic_order": "ferromagnetic"}, "notes_on_the_results": {"notes": ["The plasma frequency is 3.55 eV in the ab plane and 1.93 along c, with a root mean square of 3.10.", "The resistivity times λ is 23.0 × 10⁻¹⁶ Ω m² in the ab plane and 64.3 along c, with a harmonic mean of 29.2.", "The mean plasma frequency is 3.06 eV for the majority spin and 0.53 eV for the minority spin, which add in squares. In these sums the two spins have 0.19 and 0.12 states per eV and atom, with root-mean-square velocities of 5.63 and 1.24 × 10⁵ m/s. With one relaxation time, the current's spin polarisation is 94%, in favour of the majority spin."]}, "run_times": {"this_property": ["r²SCAN single point with band energies, 5 runs (7 atoms, 800 k-points, spin-polarised): from 15 s (bands at 85 k-points) to 23 s (bands at 320 k-points) on 16 vCPUs (AMD EPYC), summing to 99 s.", "BoltzTraP2, band interpolation and Boltzmann transport, 3 runs (7 atoms): from 15 s (8 bands, 85 irreducible k-points) to 17 s (9 bands, 189 irreducible k-points) on 4 vCPUs (AMD EPYC), summing to 47 s.", "Together these used 30 vCPU-minutes."]}}